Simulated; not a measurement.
{"material": "amorphous Zn₅₆Sn₄₄ oxide", "family": "amorphous oxide semiconductors", "design": {"base": "Sn", "second": "Zn", "second_percent": 56, "third": null, "third_percent": 0, "fourth": null, "fourth_percent": 0}, "nominal_atomic_percent": {"O": 59.02, "Sn": 18.03, "Zn": 22.95}, "method": "One cell of this glass, which learned potentials quenched from the melt and DFT then relaxed. One cell's values scatter about the glass's. Springs kept the hot anions from pairing. So fast a quench leaves more disorder than a real glass has, and the composition may really crystallise or unmix. VASP then calculated the cells in r²SCAN+rVV10 at one k-point, without spin. A cell counts as relaxed if no force is over 0.15 eV/Å. A learned potential proposes how the ions follow a strain or a field, and directions in which it slides are pinned. That can leave one cell's modulus a fifth too high. The moduli are Voigt's averages, an upper bound. Neighbours are counted within 1.32 times the cation's usual distance to its three nearest anions, and their means are over the cations. The mean bond length averages each kind of bond's median. The formation energy is from the elements' crystals and molecules, whose runs had their own cutoff and k-meshes, with no correction. The electrons' responses are plain r²SCAN's. ε∞ is from our DFT code, by perturbation theory on a 3×3×3 mesh, with the cells as VASP had relaxed them. The ions' part of κ is VASP's, with Born charges from a finite field at one k-point. The spectrum is VASP's, of independent electrons on a 3×3×3 mesh, with the empty bands raised by HSE06's shift. Tauc's line is fitted where α is 30,000 to 200,000 per cm, and no gap is given where it ends well below the cells' lowest transitions. The index is at 633 nm, from our DFT code's ε∞, with that spectrum's dispersion.", "check_against_measurements": {"summary": "Against measurements on dense films and bulk glasses of oxides and oxynitrides, this method's mean error, and its root-mean-square error in a change, were: density 1% low and 5% (45 cases); Young's modulus 18% low and 21% (29 cases); index 1% high and 3% (34 cases); dielectric constant κ 3% low and 37% (76 cases); Tauc gap 13% low and 23% (31 cases, and 1 with no value). Over amorphous materials of all sorts, they were 1% high and 2% for 50 bond lengths, and 1% high and 13% for 53 coordination numbers. No formation energy or thermal conductivity was compared. Those cases had ε∞ from VASP's finite field at one k-point, so the index and κ with our DFT code's ε∞ haven't been compared with measurements.", "properties": {"density": {"bar": "met", "least_change_taken_as_resolved": "12%"}, "Young's modulus": {"bar": "missed, with an error in a change of 21% (23% among films), against a bar of 11% and 64% for predicting no change", "least_change_taken_as_resolved": "26%"}, "refractive index": {"bar": "missed, with an error in a change of 4.1% among films, against a bar of 3.5% and 19% for predicting no change", "least_change_taken_as_resolved": "7%"}, "dielectric constant κ": {"bar": "missed, with an error in a change of 37% (45% among films), against a bar of 15% and 90% for predicting no change", "least_change_taken_as_resolved": "57%"}, "mean bond length": {"bar": "missed, with an error in a change of 2.7% among films, against a bar of 2% and 22% for predicting no change", "least_change_taken_as_resolved": "4%"}, "mean coordination number": {"bar": "missed, with an error in a change of 13% (15% among films), against a bar of 10% and 69% for predicting no change", "least_change_taken_as_resolved": "17%"}}}, "atoms_in_the_cell": {"O": 59, "Sn": 18, "Zn": 23}, "density_g_per_cm3": 6.155, "youngs_modulus_gpa": 108.673, "mean_coordination": 5.049, "mean_bond_length_angstrom": 2.041, "formation_energy_ev_per_atom": -1.655, "static_dielectric_constant": 14.039, "refractive_index": 2.133, "bulk_modulus_gpa": 106.362, "shear_modulus_gpa": 40.863, "electronic_dielectric_constant": 4.301, "hse06_gap_between_levels_at_gamma_ev": 2.314, "failures": [], "structure_from_the_learned_potential": {"cubic_cell_side_angstrom": 10.741, "positions_angstrom": {"O": [[4.205, 5.957, 0.463], [9.087, 9.301, 5.358], [0.046, 4.301, 2.405], [2.627, 9.978, 4.085], [8.272, 9.113, 8.14], [5.861, 9.879, 0.529], [10.132, 1.965, 0.992], [8.36, 0.769, 3.64], [5.782, 0.116, 6.426], [1.942, 5.881, 1.866], [5.844, 2.699, 8.063], [8.88, 0.786, 6.681], [4.586, 6.562, 6.836], [7.288, 6.155, 3.701], [5.045, 8.656, 4.342], [1.197, 4.752, 4.951], [9.22, 3.951, 6.46], [10.646, 10.502, 2.918], [4.776, 2.447, 0.075], [9.359, 6.17, 7.98], [9.649, 6.07, 4.823], [6.048, 8.028, 8.998], [0.202, 8.951, 9.166], [0.297, 1.845, 5.194], [8.246, 2.928, 9.596], [7.341, 1.569, 1.316], [10.017, 7.179, 2.116], [3.73, 4.649, 8.779], [3.951, 8.475, 1.755], [0.922, 6.612, 10.333], [2.131, 3.486, 10.691], [9.182, 5.158, 0.533], [3.005, 0.511, 1.225], [8.044, 3.603, 3.119], [6.925, 2.699, 5.219], [5.263, 3.335, 2.714], [7.13, 7.79, 6.011], [1.081, 3.556, 7.146], [9.115, 10.04, 0.203], [1.246, 6.852, 6.995], [6.493, 5.152, 5.962], [1.513, 7.555, 4.111], [0.628, 10.022, 6.457], [6.76, 5.388, 8.743], [1.334, 8.837, 1.063], [3.865, 3.815, 6.008], [7.599, 8.551, 2.59], [4.394, 6.034, 3.727], [6.662, 5.696, 0.927], [8.406, 7.635, 10.586], [3.175, 8.241, 9.621], [3.346, 0.474, 9.054], [3.148, 1.211, 6.253], [6.935, 0.432, 9.073], [0.134, 1.092, 8.488], [10.67, 4.073, 9.489], [5.268, 0.549, 3.459], [3.328, 9.234, 6.711], [2.784, 2.779, 3.608]], "Sn": [[8.068, 6.753, 1.756], [6.559, 2.002, 10.162], [0.666, 4.801, 0.571], [5.636, 6.84, 5.104], [7.277, 9.373, 9.961], [10.348, 8.277, 0.263], [2.065, 2.866, 5.434], [0.571, 5.964, 3.437], [5.131, 4.601, 7.383], [10.728, 5.386, 6.522], [6.724, 2.032, 3.334], [9.952, 10.129, 7.893], [8.043, 4.492, 4.887], [10.058, 0.174, 4.814], [8.686, 4.87, 9.333], [2.718, 7.337, 0.676], [4.225, 10.426, 5.158], [9.099, 0.469, 1.799]], "Zn": [[4.571, 1.256, 7.745], [3.892, 1.73, 2.44], [7.584, 7.114, 7.76], [4.035, 4.175, 10.638], [4.131, 4.13, 4.141], [1.961, 3.963, 8.719], [9.159, 3.489, 1.67], [2.167, 10.733, 7.543], [1.683, 8.41, 5.804], [3.964, 9.926, 10.729], [10.127, 2.142, 9.86], [1.521, 7.608, 8.668], [2.792, 1.667, 10.467], [5.3, 5.313, 2.157], [4.332, 8.116, 7.971], [5.768, 9.306, 2.432], [1.77, 10.254, 2.375], [3.273, 8.003, 3.514], [5.763, 6.484, 10.129], [7.355, 9.703, 6.337], [7.114, 1.704, 6.839], [8.46, 7.816, 4.371], [10.202, 2.316, 6.956]]}}, "structure_relaxed_by_dft": {"cubic_cell_side_angstrom": 10.734, "positions_angstrom": {"O": [[4.2, 5.951, 0.467], [9.079, 9.295, 5.356], [0.046, 4.293, 2.407], [2.614, 9.975, 4.092], [8.266, 9.1, 8.13], [5.858, 9.885, 0.522], [10.13, 1.956, 1.005], [8.353, 0.773, 3.644], [5.781, 0.121, 6.424], [1.943, 5.879, 1.868], [5.838, 2.699, 8.068], [8.875, 0.787, 6.681], [4.579, 6.556, 6.832], [7.27, 6.15, 3.68], [5.045, 8.662, 4.347], [1.194, 4.75, 4.947], [9.21, 3.948, 6.457], [10.638, 10.484, 2.918], [4.777, 2.428, 0.097], [9.368, 6.169, 7.977], [9.632, 6.066, 4.82], [6.042, 8.025, 8.991], [0.199, 8.933, 9.157], [0.292, 1.846, 5.201], [8.247, 2.923, 9.588], [7.341, 1.566, 1.318], [10.01, 7.169, 2.114], [3.739, 4.651, 8.786], [3.956, 8.465, 1.76], [0.927, 6.599, 10.321], [2.139, 3.49, 10.694], [9.182, 5.157, 0.526], [2.99, 0.508, 1.217], [8.038, 3.6, 3.116], [6.924, 2.697, 5.219], [5.258, 3.343, 2.71], [7.129, 7.78, 6.004], [1.08, 3.556, 7.149], [9.112, 10.031, 0.201], [1.248, 6.842, 6.983], [6.485, 5.149, 5.951], [1.502, 7.556, 4.107], [0.625, 10.009, 6.461], [6.763, 5.386, 8.723], [1.334, 8.825, 1.065], [3.859, 3.811, 6.002], [7.604, 8.562, 2.576], [4.38, 6.043, 3.726], [6.66, 5.688, 0.906], [8.404, 7.624, 10.571], [3.175, 8.235, 9.611], [3.344, 0.474, 9.054], [3.146, 1.211, 6.255], [6.955, 0.434, 9.067], [0.145, 1.082, 8.49], [10.668, 4.062, 9.483], [5.261, 0.554, 3.453], [3.331, 9.231, 6.704], [2.778, 2.766, 3.607]], "Sn": [[8.059, 6.751, 1.747], [6.559, 1.999, 10.158], [0.668, 4.795, 0.574], [5.627, 6.841, 5.104], [7.271, 9.363, 9.953], [10.344, 8.268, 0.26], [2.06, 2.861, 5.436], [0.57, 5.959, 3.432], [5.128, 4.594, 7.373], [10.721, 5.379, 6.517], [6.716, 2.032, 3.333], [9.942, 10.121, 7.892], [8.029, 4.489, 4.882], [10.047, 0.177, 4.812], [8.683, 4.864, 9.323], [2.722, 7.333, 0.672], [4.221, 10.429, 5.154], [9.09, 0.457, 1.803]], "Zn": [[4.567, 1.255, 7.736], [3.888, 1.735, 2.416], [7.585, 7.111, 7.756], [4.046, 4.16, 10.647], [4.113, 4.133, 4.13], [1.962, 4.001, 8.715], [9.146, 3.487, 1.659], [2.159, 10.725, 7.553], [1.68, 8.412, 5.798], [3.962, 9.928, 10.708], [10.136, 2.127, 9.865], [1.523, 7.59, 8.658], [2.771, 1.672, 10.455], [5.303, 5.329, 2.158], [4.333, 8.119, 7.961], [5.765, 9.312, 2.434], [1.771, 10.244, 2.375], [3.269, 7.999, 3.52], [5.742, 6.47, 10.104], [7.34, 9.691, 6.331], [7.113, 1.706, 6.845], [8.462, 7.807, 4.368], [10.193, 2.32, 6.973]]}}, "run_times": ["melt and quench on the learned potential PET-MAD-S 1.6, 6 runs (100 atoms): 2,194 to 3,974 s each on 16 vCPUs (AMD EPYC, Intel Xeon).", "r²SCAN response to a field in our DFT code, 4 runs (100 atoms): 28 to 35 s each on one H100."]}